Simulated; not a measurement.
{"formula": "Ag2Ga2SeS3", "space_group": "C2", "property": "point defect", "of": {"defect": "interstitial H"}, "method": {"name": "HSE06 supercell at one k-point, with the atoms held where r²SCAN left them after a search in PBEsol, and corrected for its size", "program": "VASP 6.6.1, with our DFT code for the band gap and the permittivities, and pydefect 0.10.1 for the correction", "known_error": "Hydrogen's levels were 0.09 eV from measured ones on average in eight semiconductors."}, "notes": ["Charges from +1 to −1 were calculated, in a supercell of 48 atoms whose images lie 10.6 Å apart. There, at one mean-value k-point, away from Γ, VASP relaxed 14 defect structures with PBEsol, and then, with r²SCAN, the best at each charge that the defect held. A relaxation stops, often at its first step in the second functional, once it is predicted to gain under 4 meV more in the first or 8 meV in the second, and that gain is counted. One that runs out of steps may have up to 50 meV left. The size correction (after Kumagai and Oba) uses a static permittivity of 9.4 to 9.6 by axis.", "Only its likeliest places were calculated, so a lower one may have been missed. Only the nearest neighbours are listed, so longer bonds may be left out.", "The remaining notes are on the crystal's structure and ground state.", "r²SCAN puts Cu's and Ag's filled d levels too high, so such a compound's gap is typically 0.6 to 1.1 eV too narrow, and can close."], "structure": {"cell": {"a": 11.988, "b": 5.763, "c": 5.877, "beta": 118.54}, "sites": [["Ag", "4c", 0.135, 0, 0.871], ["Ga", "4c", 0.126, 0.4825, 0.3803], ["Se", "2a", 0, 0.7101, 0], ["S", "2b", 0, 0.2732, 0.5], ["S", "4c", 0.249, 0.2322, 0.2919]], "relaxed_in": "r²SCAN", "starting_structure": "a calculated one from the Materials Project"}, "values": {"host_band_gap_eV": 2.03, "stable_charges": [1, -1], "transition_levels": [{"charges": "+1/-1", "above_valence_band_eV": 1.77, "below_conduction_band_eV": 0.26}]}, "ground_state": {"method": "r²SCAN", "program": "our DFT code", "energy_above_hull_meV_per_atom": 3, "magnetic_order": "none"}, "notes_on_the_results": {"notes": ["VASP then ran HSE06 on three of the defect's structures and on the perfect cell, with the atoms held. Those are the states that were stable in r²SCAN or might become so, and the hybrid hasn't tested any other charge. The valence-band top is the perfect cell's highest level, moved by r²SCAN's step from its k-point to the true top, and the gap of 2.0 eV is HSE06's by our DFT code.", "As the Fermi level rises through the gap, the defect's charge goes from +1 to −1. (+1/−1) lies 1.77 eV above the valence-band top and 0.26 eV below the conduction-band bottom. It takes more than one electron at once (negative U), and there the charge 0 lies 0.23 eV higher by a hydrogen-like estimate.", "Counting from the valence-band top, the study from r²SCAN's energies, in the same gap, has (+1/−1) at 1.64 eV.", "At a charge of +1, it has 1 S at 1.37 Å, and one Ag atom has moved 0.8 Å away from it. At a charge of −1, it has 1 Ga at 1.57 Å."]}, "run_times": {"this_property": ["Our DFT code, r²SCAN single point (8 atoms, 60 k-points): 12 s on 4 vCPUs (AMD EPYC).", "Our DFT code, HSE06 single point with band energies (8 atoms, 100 k-points, bands at 3 k-points): 99 s on 16 vCPUs (AMD EPYC).", "Our DFT code, r²SCAN single point with band energies (8 atoms, 5×5×5 k-mesh, bands at 4 k-points): 16 s on 4 vCPUs (AMD EPYC).", "Our DFT code, r²SCAN DFPT Γ-point phonons, permittivity and Born charges with their ground state (8 atoms, 128 k-points, 726-point k-mesh for the density and further k-points of its own for the field's response): 2.3 min on 16 vCPUs (AMD EPYC).", "pydefect, finite-size charge corrections, 19 runs: 3 to 4 s each on 4 vCPUs, summing to 58 s.", "Its runs, timed or not, include those on the perfect crystal, and the semilocal search for the defect's structures."]}}